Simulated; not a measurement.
{"formula": "Rb2Cd2Be3F12", "space_group": "P2_13", "property": "spin–orbit splittings at the band edges", "method": {"name": "r²SCAN with spin–orbit coupling", "program": "dft", "known_error": "In our tests on 11 semiconductors with no atom heavier than tellurium, r²SCAN's split-off energies were typically 5% under the measured ones (in Carrier and Wei, arXiv:cond-mat/0403409), while its gaps are usually too narrow, and its spin splittings have had only one test against measurement (Sakano et al., arXiv:1205.3005)."}, "notes": ["The bands, and so the gap, were made self-consistent with spin–orbit coupling, with no atom moved.", "Coordinates of k are in the reciprocal axes of the conventional cell.", "The remaining notes are on the crystal's structure and ground state.", "The gap of a halide in r²SCAN is typically 25 to 35% too narrow, by our tests."], "structure": {"cell": {"a": 10.397}, "sites": [["Rb", "4a", 0.0563, 0.0563, 0.0563], ["Rb", "4a", 0.2945, 0.2945, 0.2945], ["Cd", "4a", 0.5773, 0.5773, 0.5773], ["Cd", "4a", 0.8352, 0.8352, 0.8352], ["Be", "12b", 0.0258, 0.7399, 0.1249], ["F", "12b", -0.0038, 0.6011, 0.167], ["F", "12b", 0.0092, 0.8303, 0.242], ["F", "12b", 0.0228, 0.9288, 0.7877], ["F", "12b", 0.0708, 0.164, 0.7507]], "relaxed_in": "r²SCAN", "starting_structure": "a measured one from the Crystallography Open Database"}, "values": {"r²SCAN_gap_without_the_coupling_eV": 6.13, "r²SCAN_gap_with_the_coupling_eV": 6.12, "valence_top_at": "near k = (0.42, 0, 0)", "conduction_bottom_at": "Γ", "valence_spin_splitting_meV": 2, "valence_spin_splitting_coefficient_α_eV_Å": "under 0.05", "conduction_spin_splitting_meV": 0, "conduction_spin_splitting_coefficient_α_eV_Å": "under 0.05"}, "ground_state": {"method": "r²SCAN", "program": "dft", "energy_above_hull_meV_per_atom": 7, "magnetic_order": "none"}, "notes_on_the_results": {"notes": ["Without the coupling, neither edge is a threefold level that lies clear of the other bands, so no split-off energy is given.", "Spins at the valence edge: the band's two branches lie 2.5 meV apart. The edge lies 0.050 Å⁻¹ from X, where time reversal makes them meet, and 1.3 meV higher than the band there. Near X they have no splitting that is linear in k, or one with a coefficient under 0.05 eV Å. The fit gives about 0.045, which is too small to be resolved here.", "Spins at the conduction edge: the band's two branches lie within 1 meV of each other. Near Γ they have no splitting that is linear in k, or one with a coefficient under 0.05 eV Å."]}, "run_times": {"this_property": ["r²SCAN+SOC single point with band energies (76 atoms, 3×3×3 k-mesh, with a search for the band edges over many further k-points): 6.0 min on 16 vCPUs (AMD EPYC)."]}}